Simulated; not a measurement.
{"property": "capture of carriers at a defect's level", "host": "monoclinic HfO₂", "formula": "HfO2", "space_group": "P2_1/c", "defect": "N on a site of O", "symbol": "N_O", "level": "(+3/+2)", "lies_on": "site 2 of O's 2 kinds (3 Hf at a mean 2.08 Å in the crystal)", "method": "Every value is calculated by DFT, and not measured, in our plane-wave PAW DFT code. Each is under its method's name: the screened hybrid HSE06; DD-r²SCAN, which is r²SCAN with a share of 1/ε∞ = 0.22 of unscreened exact exchange; the middle-range hybrid HISS; or plain r²SCAN, whose gap is too narrow. The cell has 144 sites, on r²SCAN's lattice, with one mean-value k-point and smooth cutoffs centred on 510 eV (HSE06 and HISS) and 540 eV (DD-r²SCAN and r²SCAN). Each charge's start came from a search of many sites, shapes and spins in r²SCAN and HSE06, on an earlier build. HSE06 relaxed those starts. To find two states that a downhill path joins, one charge's structure is then given the other charge and relaxed. Each method relaxed both states at those spins, and followed each along the line through the minima, with closed shells kept unpolarised. Lower electronic states were searched for at both minima's structures, and not at the other points. The points take a looser SCF tolerance than the default, which moved a test's energy by under 0.2 meV. Where the carrier leaves its orbital on the defect, the difference of the two curves is extended as a straight line. Levels have Kumagai and Oba's correction (Phys. Rev. B 89, 195205), and count from that method's own band edges. The ions beyond the cell are added, as a second vibration that a point charge displaces, to the relaxation energies, Huang–Rhys factors, light, barriers and cross-sections. Cross-sections follow Alkauskas, Yan and Van de Walle (Phys. Rev. B 90, 075202), on each method's anharmonic curves. All take HSE06's electron–phonon coupling with the bands within 26 meV of the edge, uncorrected for the cell's charge, and a point charge's Sommerfeld factor at HSE06's harmonic mean mass. That analysis is by our own code. There is no spin–orbit coupling, dispersion term, vibrational entropy or narrowing of the gap by vibrations.", "lab_check": {"result": "This kind missed most of the marks that were set before it was compared with measurements. Only its levels passed. The figures are HSE06's, mostly for Si, Ge and GaN, and no gate oxide or silicon nitride was checked.", "levels": "Passed in HSE06 and DD-r²SCAN, and missed in the other two. 55 of 57 were found, and missed by 0.13 eV on average (10% of the gap), and by up to 0.67. DD-r²SCAN's missed by 0.13, HISS's by 0.18 and r²SCAN's by 0.28. Differences within a host missed by 0.14 eV, which is 90% of their mean size, though those over 0.2 eV had the right sign in 93% of pairs. The only three in oxides (Ga₂O₃ and ZnO) were all about 0.4 eV too shallow (34 to 71% of their depth). HSE06's gaps of GaN and AlN are 8% too narrow, and the other hybrids' 5 to 16% too wide. Oxides' gaps may be further off.", "relaxation_energies": "Missed. 20 were too large by 0.17 eV on average (53% of the measured mean), as an offset and not a factor, and the other hybrids' were larger still. In GaN about 0.07 eV of that comes from how the measured ones are defined. Changes within a host were good to 28%, and those over 0.1 eV had the right sign in 96% of pairs. Ten phonon energies were 37% too low, largely as they leave out the ions beyond the cell.", "light": "Missed. All 16 energies were too low, by 0.45 eV on average (17%; DD-r²SCAN's missed by 12% and HISS's by 11%) and by up to 1.3 in ZnO, though changes over 0.2 eV within a host all had the right sign. Ten widths in GaN were within 11% on average, but their order was unreliable.", "cross_sections": "Missed badly. 30 of 44 got a value. The 16 that release under three times their relaxation energy were off by a median factor of 10, and by up to 10⁵. The other 14 were off by a median factor of about 6,000, and by up to 10¹⁰ or more, nearly all too low, as were all 7 at attractive centres.", "barriers": "Missed. The cross-sections' own had a value for only 11, which missed by 0.02 eV on average, or as much as their size. Of the 16 classical barriers on the curves, 8 were under 0.1 eV, and the rest were 0.12 to 2.3 eV. So a high barrier or a small cross-section here doesn't show that the real capture is slow."}, "known_error": "A random sample, of 69 levels of 25 defects, was repeated in HSE06 in a cell about twice as large, at one k-point. In gaps over 2 eV the levels moved by 0.3% of the gap on average, the relaxation energies by 1.5% of their mean and the barriers by 5% of theirs. In narrower gaps those were 1.3%, 7% and 27%, the last mostly in a few cases. Cross-sections typically moved under twofold, but at worst by over 10⁵ (in Ge). By the later, fuller set of those repeats, about one in nine distances between the minima, and one in seven Huang–Rhys factors, moved by 10% or more. Searching 26 crossings in all coordinates changed their barriers by about 20% of their mean, and lowered 5 by over 0.1 eV. In a small cell, VASP's HSE06 repeated 172 sums of the two relaxation energies to 0.3% of their mean in the wider gaps, and to 0.5% in the narrower. In one more it ended in another electronic state, and was 55% higher. A barrier that rests on an extended curve is rough. Searching 61 defects again, with three times the random moves, found a lower state at 7 of their 183 stable charges (4%).", "definitions": "Q is the mass-weighted distance along the straight line from the higher charge's minimum (x = 0) to the lower's (x = 1). A charge's relaxation energy is its energy at the other's structure above its own minimum. Its phonon energy is from the cell's curvature along Q about that minimum, and its Huang–Rhys factor counts the phonons in its relaxation. A barrier on the curves is the least classical energy at which the two states meet, with the carrier at its band's edge. Tunnelling or a crossing off the line can make a real activation energy far lower, and a repulsive centre's field adds to it. Marcus's is (released − λ)²/4λ, for the mean relaxation energy λ, where the two are within twofold. A capture is inverted if it releases more than the final charge's relaxation energy. Light's energies are vertical ones, between the level and that band's edge. They're given where they lie in the gap and both charges keep the carrier on the defect, and don't show that it glows. A width is at half height, for a Gaussian. It takes one vibration along the line for all those in the cell, and so is narrower than they would give wherever soft and stiff ones both take part. A cross-section is for direct capture by many phonons alone, into one final structure, and is the coefficient over √(3kT/m), with the density-of-states mass. It leaves out capture through excited or hydrogen-like states, other vibrations, Auger capture and light, so a real one can be far larger. The carrier is taken to be in its band, though many oxides trap holes by themselves. A host's atom between the sites, with an empty site beside it, has sometimes just swung aside by about 1 Å, with its bonds whole. A small v is a vacancy.", "notes_with_values_in_HSE06_unless_they_name_another_method": ["In this host HSE06 traps a hole with no defect, about 0.11 eV from its band's edge. So a defect binds one only by as much as its level is deeper than that.", "Some of these results are doubtful; see the notes after them."], "band_gap_eV": {"HSE06": 5.72, "DD-r²SCAN": 6.58, "HISS": 6.58, "r²SCAN": 4.59}, "level_above_valence_band_eV": {"HSE06": 1.46, "DD-r²SCAN": 1.68, "HISS": 1.89, "r²SCAN": 0.56}, "distance_between_the_minima_u½Å": {"HSE06": 5.32, "DD-r²SCAN": 5.41, "HISS": 5.55, "r²SCAN": 5.02}, "longest_move_of_an_atom_Å": {"HSE06": 0.81, "DD-r²SCAN": 0.82, "HISS": 0.85, "r²SCAN": 0.75}, "part_of_each_relaxation_energy_from_ions_beyond_the_cell_eV": 0.28, "states": [{"charge": 3, "net_spin_μB": 0, "structure_in_HSE06": "One N lies 0.92 Å from a 3-fold site of O, with 2 O at 1.43 to 1.46 Å and 3 Hf at 2.20 to 2.69 Å. One O lies between the sites, with 1 N at 1.43 Å, 2 Hf at 2.20 to 2.23 Å and 5 O at 2.36 to 2.79 Å. A 3-fold site of O is empty, 2.44 Å from the N and 1.04 Å from the O. Those two atoms are 1.43 Å apart.", "relaxation_energy_eV": {"HSE06": 1.93, "DD-r²SCAN": 2.0, "HISS": 2.3, "r²SCAN": 1.31}, "phonon_energy_meV": {"HSE06": 63, "DD-r²SCAN": 62, "HISS": 68, "r²SCAN": 55}, "Huang_Rhys_factor": {"HSE06": 29.0, "DD-r²SCAN": 31.0, "HISS": 33.0, "r²SCAN": 22.0}}, {"charge": 2, "net_spin_μB": 1, "structure_in_HSE06": "One N lies 0.68 Å from a 3-fold site of O, with 1 O at 1.37 Å and 3 Hf at 2.23 to 2.40 Å. Of the host's other atoms, these have drawn apart: Hf–O from 2.14 to 3.16 Å.", "relaxation_energy_eV": {"HSE06": 3.93, "DD-r²SCAN": 4.24, "HISS": 4.36, "r²SCAN": 3.74}, "phonon_energy_meV": {"HSE06": 32, "DD-r²SCAN": 32, "HISS": 33, "r²SCAN": 32}, "Huang_Rhys_factor": {"HSE06": 120.0, "DD-r²SCAN": 130.0, "HISS": 130.0, "r²SCAN": 110.0}}], "electron_capture": {"reaction": "N_O(+3) + e⁻ → N_O(+2)", "centre": "attractive", "energy_released_eV": {"HSE06": 4.26, "DD-r²SCAN": 4.9, "HISS": 4.69, "r²SCAN": 4.02}, "barrier_rests_on_an_extended_curve_in": "HSE06, DD-r²SCAN, HISS and r²SCAN", "barrier_on_the_curves_eV": {"HSE06": 0.0, "DD-r²SCAN": 0.01, "HISS": 0.0, "r²SCAN": 0.0}, "Marcus's_barrier_eV": {"HISS": 0.14}, "emitted_light_eV": {"HSE06": 0.33, "DD-r²SCAN": 0.66, "HISS": 0.32, "r²SCAN": 0.28}, "doubts_on_the_cross_section": "A value over 2.7e-14 cm² passes what s-wave scattering allows at 300 K, so it only shows that the capture is very fast.", "direct_multiphonon_cross_section_at_300_K_cm²": {"HSE06": 7.3e-13, "DD-r²SCAN": 5.1e-13, "HISS": 7.7e-13, "r²SCAN": 6.1e-13}, "its_range_among_the_hybrids_in_decades": 0.2, "in_HSE06": {"coupling_eV_per_u½Å": 0.022, "coupling_taken_at": "N_O(+2)", "Sommerfeld_factor_at_300_K": 31.0, "coefficient_at_300_K_cm³_per_s": 6.8e-06, "cross_section_cm²": {"150 K": 1.6e-12, "450 K": 4.3e-13}, "its_activation_energy_near_300_K_eV": -0.03}}, "hole_capture": {"reaction": "N_O(+2) + h⁺ → N_O(+3)", "centre": "repulsive", "energy_released_eV": {"HSE06": 1.46, "DD-r²SCAN": 1.68, "HISS": 1.89, "r²SCAN": 0.56}, "barrier_on_the_curves_eV": {"DD-r²SCAN": 0.04, "HISS": 0.07}, "Marcus's_barrier_eV": {"HISS": 0.16}, "absorbed_light_that_frees_the_carrier_eV": {"HSE06": 5.39, "DD-r²SCAN": 5.92, "HISS": 6.25, "r²SCAN": 4.3}, "doubts_on_the_cross_section": "In HSE06, DD-r²SCAN and HISS the curves cross close to the minimum at which the coupling was taken, where a coupling that is linear in the move vanishes, so the cross-section may be off tenfold or more, mostly by being too small. A point charge overstates the repulsion of so heavy or weakly screened a carrier.", "direct_multiphonon_cross_section_at_300_K_cm²": {"HSE06": 1e-20, "DD-r²SCAN": 2.4e-20, "HISS": 1.6e-20, "r²SCAN": 2.4e-23}, "its_range_among_the_hybrids_in_decades": 0.4, "in_HSE06": {"coupling_eV_per_u½Å": 0.11, "coupling_taken_at": "N_O(+2)", "Sommerfeld_factor_at_300_K": 6.9e-06, "coefficient_at_300_K_cm³_per_s": 6.8e-14, "cross_section_cm²": {"150 K": 8.3e-23, "450 K": 1.1e-19}, "its_activation_energy_near_300_K_eV": 0.16}}, "agreement_between_methods": {"the_level_lies": {"in the gap's lower half": "HSE06, DD-r²SCAN, HISS and r²SCAN"}, "the_lower_barrier_on_the_curves_is": {"the electron's": "HSE06, HISS and r²SCAN", "neither, within 0.05 eV or both too high": "DD-r²SCAN"}, "the_electron's_capture_is": {"inverted": "HSE06, DD-r²SCAN, HISS and r²SCAN"}, "the_hole's_capture_is": {"not inverted": "HSE06, DD-r²SCAN, HISS and r²SCAN"}, "range_of_λ_among_the_hybrids_as_percent_of_its_mean": 13}, "atoms_in_HSE06": {"orbital_that_takes_the_carrier": "By Löwdin's projections at x = 0.43 and one k-point, which can make like atoms differ, it has 44% on N1 (mostly p), 25% on O2 (mostly p), 8% on O1 (mostly p) and 6% on Hf2 (mostly d), and 1% on the half of the atoms that is furthest from the defect.", "bonds_and_near_distances_that_change_most_Å_from_+3_to_+2": ["O2–N1 1.456 → 2.574", "Hf7–O2 2.425 → 2.039", "Hf6–O2 2.479 → 2.132", "Hf2–N1 2.691 → 2.398", "Hf7–O10 2.099 → 2.247", "Hf5–N1 2.357 → 2.242"], "columns": "atom | place at x = 0, in Å from the defect's middle | move to x = 1, in Å | moments at x = 0 and 1, in μB | Bader charges likewise", "nearest_atoms": ["N1 | -0.03 -0.10 -1.28 | 0.10 -0.30 0.18 | 0.00 0.57 | -0.30 -0.57", "O1 | 0.04 0.11 0.13 | -0.01 -0.09 0.06 | 0.00 0.16 | -0.92 -0.87", "O2 | -0.25 1.16 -1.97 | 0.17 0.61 -0.50 | 0.00 0.05 | -0.93 -1.33", "Hf1 | -1.84 1.10 0.81 | -0.01 0.00 -0.01 | 0.00 0.01 | 2.78 2.77", "Hf2 | 1.28 -1.67 0.46 | 0.02 -0.05 0.01 | 0.00 0.06 | 2.75 2.73", "Hf3 | 1.83 0.66 -2.19 | -0.15 0.05 0.00 | 0.00 0.01 | 2.71 2.75", "Hf4 | 0.79 0.73 3.19 | 0.00 -0.01 -0.01 | 0.00 0.00 | 2.75 2.75", "O3 | 2.08 -0.46 2.04 | 0.01 -0.03 0.01 | 0.00 0.00 | -1.41 -1.42", "Hf5 | -1.42 -1.95 -1.75 | 0.01 -0.02 0.04 | 0.00 0.01 | 2.74 2.73", "O4 | -0.95 1.61 2.65 | 0.01 0.01 -0.01 | 0.00 0.00 | -1.36 -1.37", "O5 | -2.50 -0.40 -0.54 | 0.01 0.00 0.01 | 0.00 0.01 | -1.39 -1.39", "O6 | -0.52 -2.50 0.10 | 0.00 -0.08 0.05 | 0.00 0.03 | -1.36 -1.36", "O7 | -0.66 2.70 0.24 | 0.07 -0.09 -0.08 | 0.00 0.01 | -1.34 -1.35", "O8 | -0.40 -0.86 3.69 | -0.01 0.00 0.00 | 0.00 0.00 | -1.37 -1.37", "Hf6 | -0.88 0.96 -4.36 | 0.02 0.10 0.04 | 0.00 0.00 | 2.78 2.78", "Hf7 | -1.36 3.29 -1.64 | 0.07 -0.06 -0.09 | 0.00 0.00 | 2.77 2.77", "O9 | 0.47 4.15 -1.54 | -0.04 0.17 0.11 | 0.00 0.00 | -1.36 -1.35", "O10 | -2.38 4.76 -0.54 | -0.01 0.02 0.01 | 0.00 0.00 | -1.39 -1.41"]}, "curves_in_HSE06": {"columns": "x | Q in u½Å | the cell's energy in eV above its own minimum, of N_O(+3) | of N_O(+2). Brackets mark a point that the curve leaves out, as one charge's electrons are changing their state there or before it, and a dash one that wasn't obtained.", "points": ["-0.32 | -1.72 | 2.675 | –", "-0.26 | -1.38 | 1.455 | (5.304)", "-0.19 | -0.99 | 0.620 | (4.441)", "-0.15 | -0.79 | 0.351 | (4.155)", "0.00 | 0.00 | 0.000 | (3.650)", "0.14 | 0.76 | 0.158 | 2.959", "0.29 | 1.52 | 0.450 | 1.996", "0.43 | 2.28 | 0.738 | 1.220", "0.57 | 3.04 | 0.987 | 0.666", "0.71 | 3.80 | 1.205 | 0.291", "0.86 | 4.56 | 1.416 | 0.072", "1.00 | 5.32 | 1.646 | 0.000", "1.20 | 6.38 | 2.027 | 0.137", "1.42 | 7.54 | 2.599 | 0.594", "1.64 | 8.75 | (3.418) | 1.347", "1.95 | 10.36 | – | 2.701"]}, "host_crystal": {"primitive_cell_Å": ["5.1136 0.0000 -0.0068", "0.0000 5.1816 0.0000", "-0.8647 0.0000 5.2237"], "supercell_matrix": [[-1, 2, -1], [1, 2, 1], [2, -1, -1]], "nearest_image_Å": 12.4, "means_over_directions_in_r²SCAN": {"optical_permittivity": 4.55, "static_permittivity": 17.6, "mean_longitudinal_optical_phonon_meV": 83}, "masses_of_one_band_and_valley_in_HSE06": {"electron": {"density_of_states": 1.6, "harmonic_mean": 1.3}, "hole": {"density_of_states": 3.1, "harmonic_mean": 2.7}}}, "notes_on_the_results": {"notes_with_values_in_HSE06_unless_they_name_another_method": ["N_O(+3) is never the lowest charge (a negative U), by at least 0.06 eV: +4 and +2 are equal at 1.27 eV from the valence band's edge.", "At the other charge's structure N_O(+3) has a lower electronic state than the one whose values are given: by 0.49 eV in HSE06 (net spin 2 μB), 0.71 eV in DD-r²SCAN (net spin 2 μB), 0.74 eV in HISS (net spin 2 μB) and 0.29 eV in r²SCAN (net spin 2 μB).", "This N_O(+2) lies 0.24 eV above the lowest that was found at that charge, and so is metastable. The level between the two charges' lowest states is at 1.21 eV from the valence band's edge.", "In HSE06, DD-r²SCAN, HISS and r²SCAN the carrier changes its orbital on the defect between the minima. The curves keep to one orbital, so barriers beyond that change are less sure.", "In HSE06, DD-r²SCAN, HISS and r²SCAN an atom moves by over 0.6 Å, so one straight vibration describes the change only roughly."]}, "run_times": ["HSE06 relaxation and search for lower electronic states in our DFT code, 4 runs (144 atoms): 29 to 58 s each on one H100.", "HSE06 in our DFT code: both charges' relaxations, the points of both curves, and the searches for lower electronic states (144 atoms): 325 s on one H100.", "HSE06 relaxation of the perfect supercell, and band edges in the primitive cell, in our DFT code (144 atoms): 19 s on one H200.", "HSE06 electron–phonon couplings with the band edges in our DFT code (144 atoms): 180 s on one H100.", "DD-r²SCAN in our DFT code: both charges' relaxations, the points of both curves, and the searches for lower electronic states (144 atoms): 402 s on one H100.", "DD-r²SCAN relaxation of the perfect supercell, and band edges in the primitive cell, in our DFT code (144 atoms): 17 s on one H200.", "HISS in our DFT code: both charges' relaxations, the points of both curves, and the searches for lower electronic states (144 atoms): 449 s on one H100.", "HISS relaxation of the perfect supercell, and band edges in the primitive cell, in our DFT code (144 atoms): 49 s on one H200.", "r²SCAN in our DFT code: both charges' relaxations, the points of both curves, and the searches for lower electronic states (144 atoms): 1,227 s on 32 vCPUs (AMD EPYC).", "r²SCAN relaxation of the perfect supercell, and band edges in the primitive cell, in our DFT code (144 atoms): 20 s on 32 vCPUs (AMD EPYC)."]}